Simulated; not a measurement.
{"formula": "C32H22CuN8O4S4", "space_group": "P1", "property": "electric field gradients and quadrupole couplings", "method": {"name": "r²SCAN+rVV10", "program": "dft", "known_error": "In our tests on 74 crystals, none a known magnet or with a U, 83 quadrupole couplings lay typically 10% from the measured ones, but small ones can be far off, and in four salts with nearly degenerate d orbitals Fe's Mössbauer splittings were mostly 1.6 to 3 times too large."}, "notes": ["The gradients are for atoms at rest. Vzz is the tensor's principal value of largest size. A coupling is the size of eQVzz/h, for the isotope's tabulated quadrupole moment Q (Stone, IAEA, INDC(NDS)-0833, 2021). A site's number counts its element's sites in the structure's order.", "The gradients are those of the magnetic state, whose order, uneven filling of the orbitals or slight distortion can give a site a gradient or an asymmetry that the structure's symmetry forbids. Where it makes a site's atoms differ, the largest is given. An NQR line leaves out the hyperfine field of that order, which would split it.", "Our tests had no ²H, and no ¹⁴N in a molecule. Where water or a CH₃, NH₃ or NH₄ group turns, a measured coupling is an average, and can be far smaller.", "The remaining notes are on the crystal's structure and ground state.", "Without a U, the gap in r²SCAN+rVV10 of a compound with moments on an open d shell can be several times too narrow.", "r²SCAN+rVV10 can choose the wrong magnetic order, or give one to a crystal that really has none."], "caution": "Some of these results are doubtful; see the notes after them.", "structure": {"cell": {"a": 6.695, "b": 10.437, "c": 11.798, "alpha": 74.71, "beta": 87.37, "gamma": 77.87}, "sites": [["Cu", "1a", 0.0033, -0.0003, 0.0001], ["C", "1a", 0.1065, 0.752, 0.2189], ["C", "1a", 0.1109, 0.691, 0.1279], ["C", "1a", 0.1426, 0.6697, 0.3344], ["C", "1a", 0.1557, 0.5483, 0.151], ["C", "1a", 0.207, 0.672, 0.6943], ["C", "1a", 0.2773, 0.1398, 0.3934], ["C", "1a", 0.296, 0.4322, 0.6957], ["C", "1a", 0.298, 0.2454, 0.4402], ["C", "1a", 0.3264, 0.4931, 0.8714], ["C", "1a", 0.3629, 0.297, 0.7518], ["C", "1a", 0.3904, 0.3591, 0.931], ["C", "1a", 0.3809, 0.7441, 0.6559], ["C", "1a", 0.401, 0.8512, 0.7014], ["C", "1a", 0.4111, 0.2592, 0.8708], ["C", "1a", 0.4153, 0.1047, 0.3097], ["C", "1a", 0.4575, 0.3107, 0.4046], ["C", "1a", 0.5201, 0.7051, 0.5733], ["C", "1a", 0.5534, 0.9234, 0.6612], ["C", "1a", 0.5721, 0.1735, 0.2762], ["C", "1a", 0.5906, 0.7596, 0.1072], ["C", "1a", 0.6099, 0.6612, 0.0455], ["C", "1a", 0.6222, 0.7275, 0.2276], ["C", "1a", 0.6769, 0.7732, 0.535], ["C", "1a", 0.6631, 0.5264, 0.1074], ["C", "1a", 0.6756, 0.5917, 0.2884], ["C", "1a", 0.6873, 0.8836, 0.5779], ["C", "1a", 0.6969, 0.4908, 0.2286], ["C", "1a", 0.7659, 0.3439, 0.293], ["C", "1a", 0.8449, 0.4497, 0.8406], ["C", "1a", 0.8377, 0.3209, 0.663], ["C", "1a", 0.8899, 0.3068, 0.8676], ["C", "1a", 0.8854, 0.2428, 0.7791], ["O", "1a", 0.4987, 0.9279, 0.9368], ["O", "1a", 0.5464, 0.9885, 0.0936], ["O", "1a", 0.8121, 0.0806, 0.5357], ["O", "1a", 0.9973, 0.9048, 0.4897], ["N", "1a", 0.1715, 0.6003, 0.4293], ["N", "1a", 0.1946, 0.4308, 0.1689], ["N", "1a", 0.2802, 0.5271, 0.7557], ["N", "1a", 0.5417, 0.9015, 0.0415], ["N", "1a", 0.5916, 0.2734, 0.3248], ["N", "1a", 0.7975, 0.3844, 0.567], ["N", "1a", 0.8069, 0.5677, 0.8177], ["N", "1a", 0.8431, 0.9615, 0.5317], ["H", "1a", 0.1059, 0.7175, 0.7544], ["H", "1a", 0.1184, 0.6743, 0.6184], ["H", "1a", 0.1552, 0.0851, 0.4216], ["H", "1a", 0.1897, 0.2784, 0.5029], ["H", "1a", 0.2505, 0.4701, 0.604], ["H", "1a", 0.3043, 0.5767, 0.9122], ["H", "1a", 0.2972, 0.8794, 0.7681], ["H", "1a", 0.3746, 0.2219, 0.7025], ["H", "1a", 0.4006, 0.026, 0.2685], ["H", "1a", 0.4188, 0.3335, 0.0246], ["H", "1a", 0.4622, 0.1535, 0.9163], ["H", "1a", 0.4848, 0.3926, 0.4379], ["H", "1a", 0.5059, 0.6209, 0.5389], ["H", "1a", 0.5734, 1.0062, 0.6959], ["H", "1a", 0.592, 0.691, 0.951], ["H", "1a", 0.6087, 0.8077, 0.2715], ["H", "1a", 0.6845, 0.1509, 0.2114], ["H", "1a", 0.687, 0.4476, 0.0611], ["H", "1a", 0.7078, 0.563, 0.382], ["H", "1a", 0.7886, 0.7438, 0.4723], ["H", "1a", 0.8428, 0.3339, 0.3752], ["H", "1a", 0.8681, 0.29, 0.2384], ["S", "1a", 0.0597, 0.9259, 0.1972], ["S", "1a", 0.0653, 0.7837, 0.984], ["S", "1a", 0.9501, 0.217, 0.0112], ["S", "1a", 0.9322, 0.0689, 0.805]], "relaxed_in": "r²SCAN+rVV10", "starting_structure": "a measured one from the Crystallography Open Database"}, "values": {"sites": {"Cu": {"Vzz_1e21_V_per_m2": 3.86, "asymmetry": 0.4, "Vzz_axis": "at 44° to its shortest bond (to S)", "isotope": "63Cu", "quadrupole_coupling_size_MHz": 20.5, "highest_NQR_line_MHz": 10.5}, "C1": {"Vzz_1e21_V_per_m2": 0.92, "asymmetry": 0.62}, "C2": {"Vzz_1e21_V_per_m2": 0.86, "asymmetry": 0.76}, "C3": {"Vzz_1e21_V_per_m2": -3.74, "asymmetry": 0.09}, "C4": {"Vzz_1e21_V_per_m2": -3.57, "asymmetry": 0.05}, "C5": {"Vzz_1e21_V_per_m2": 4.11, "asymmetry": 0.38}, "C6": {"Vzz_1e21_V_per_m2": 4.61, "asymmetry": 0.14}, "C7": {"Vzz_1e21_V_per_m2": -3.58, "asymmetry": 0.58}, "C8": {"Vzz_1e21_V_per_m2": 3.08, "asymmetry": 0.15}, "C9": {"Vzz_1e21_V_per_m2": -3.39, "asymmetry": 0.55}, "C10": {"Vzz_1e21_V_per_m2": 2.97, "asymmetry": 0.16}, "C11": {"Vzz_1e21_V_per_m2": 3.32, "asymmetry": 0.2}, "C12": {"Vzz_1e21_V_per_m2": 2.77, "asymmetry": 0.55}, "C13": {"Vzz_1e21_V_per_m2": 3.18, "asymmetry": 0.1}, "C14": {"Vzz_1e21_V_per_m2": 4.83, "asymmetry": 0.21}, "C15": {"Vzz_1e21_V_per_m2": 3.42, "asymmetry": 0.26}, "C16": {"Vzz_1e21_V_per_m2": -3.41, "asymmetry": 0.64}, "C17": {"Vzz_1e21_V_per_m2": 2.96, "asymmetry": 0.01}, "C18": {"Vzz_1e21_V_per_m2": 3.27, "asymmetry": 0.25}, "C19": {"Vzz_1e21_V_per_m2": -3.5, "asymmetry": 0.59}, "C20": {"Vzz_1e21_V_per_m2": -3.08, "asymmetry": 0.63}, "C21": {"Vzz_1e21_V_per_m2": 3.51, "asymmetry": 0.27}, "C22": {"Vzz_1e21_V_per_m2": 3.18, "asymmetry": 0.2}, "C23": {"Vzz_1e21_V_per_m2": 3.07, "asymmetry": 0.26}, "C24": {"Vzz_1e21_V_per_m2": 2.91, "asymmetry": 0.06}, "C25": {"Vzz_1e21_V_per_m2": 2.91, "asymmetry": 0.06}, "C26": {"Vzz_1e21_V_per_m2": -3.07, "asymmetry": 0.67}, "C27": {"Vzz_1e21_V_per_m2": 2.69, "asymmetry": 0.61}, "C28": {"Vzz_1e21_V_per_m2": 4.18, "asymmetry": 0.36}, "C29": {"Vzz_1e21_V_per_m2": -3.5, "asymmetry": 0.03}, "C30": {"Vzz_1e21_V_per_m2": -3.69, "asymmetry": 0.06}, "C31": {"Vzz_1e21_V_per_m2": 0.88, "asymmetry": 0.66}, "C32": {"Vzz_1e21_V_per_m2": 0.87, "asymmetry": 0.84}, "O1": {"Vzz_1e21_V_per_m2": -22.2, "asymmetry": 0.63, "isotope": "17O", "quadrupole_coupling_size_MHz": 13.8, "highest_NQR_line_MHz": 3.87}, "O2": {"Vzz_1e21_V_per_m2": -21.8, "asymmetry": 0.69, "isotope": "17O", "quadrupole_coupling_size_MHz": 13.5, "highest_NQR_line_MHz": 3.76}, "O3": {"Vzz_1e21_V_per_m2": -22.0, "asymmetry": 0.68, "isotope": "17O", "quadrupole_coupling_size_MHz": 13.6, "highest_NQR_line_MHz": 3.79}, "O4": {"Vzz_1e21_V_per_m2": -22.0, "asymmetry": 0.67, "isotope": "17O", "quadrupole_coupling_size_MHz": 13.6, "highest_NQR_line_MHz": 3.81}, "N1": {"Vzz_1e21_V_per_m2": -7.02, "asymmetry": 0.22, "isotope": "14N", "quadrupole_coupling_size_MHz": 3.47, "highest_NQR_line_MHz": 2.8}, "N2": {"Vzz_1e21_V_per_m2": -7.56, "asymmetry": 0.27, "isotope": "14N", "quadrupole_coupling_size_MHz": 3.74, "highest_NQR_line_MHz": 3.05}, "N3": {"Vzz_1e21_V_per_m2": -2.18, "asymmetry": 0.12, "isotope": "14N", "quadrupole_coupling_size_MHz": 1.08, "highest_NQR_line_MHz": 0.842}, "N4": {"Vzz_1e21_V_per_m2": -2.3, "asymmetry": 0.35, "isotope": "14N", "quadrupole_coupling_size_MHz": 1.14, "highest_NQR_line_MHz": 0.954}, "N5": {"Vzz_1e21_V_per_m2": -2.07, "asymmetry": 0.14, "isotope": "14N", "quadrupole_coupling_size_MHz": 1.03, "highest_NQR_line_MHz": 0.805}, "N6": {"Vzz_1e21_V_per_m2": -7.27, "asymmetry": 0.17, "isotope": "14N", "quadrupole_coupling_size_MHz": 3.59, "highest_NQR_line_MHz": 2.85}, "N7": {"Vzz_1e21_V_per_m2": -7.77, "asymmetry": 0.21, "isotope": "14N", "quadrupole_coupling_size_MHz": 3.84, "highest_NQR_line_MHz": 3.09}, "N8": {"Vzz_1e21_V_per_m2": -2.38, "asymmetry": 0.26, "isotope": "14N", "quadrupole_coupling_size_MHz": 1.17, "highest_NQR_line_MHz": 0.958}, "H1": {"Vzz_1e21_V_per_m2": 2.64, "asymmetry": 0.08, "isotope": "2H", "quadrupole_coupling_size_MHz": 0.183, "highest_NQR_line_MHz": 0.141}, "H2": {"Vzz_1e21_V_per_m2": 2.64, "asymmetry": 0.08, "isotope": "2H", "quadrupole_coupling_size_MHz": 0.182, "highest_NQR_line_MHz": 0.14}, "H3": {"Vzz_1e21_V_per_m2": 2.69, "asymmetry": 0.02, "isotope": "2H", "quadrupole_coupling_size_MHz": 0.186, "highest_NQR_line_MHz": 0.14}, "H4": {"Vzz_1e21_V_per_m2": 2.83, "asymmetry": 0.06, "isotope": "2H", "quadrupole_coupling_size_MHz": 0.196, "highest_NQR_line_MHz": 0.149}, "H5": {"Vzz_1e21_V_per_m2": 2.56, "asymmetry": 0.11, "isotope": "2H", "quadrupole_coupling_size_MHz": 0.177, "highest_NQR_line_MHz": 0.137}, "H6": {"Vzz_1e21_V_per_m2": 2.7, "asymmetry": 0.1, "isotope": "2H", "quadrupole_coupling_size_MHz": 0.187, "highest_NQR_line_MHz": 0.145}, "H7": {"Vzz_1e21_V_per_m2": 2.8, "asymmetry": 0.08, "isotope": "2H", "quadrupole_coupling_size_MHz": 0.194, "highest_NQR_line_MHz": 0.149}, "H8": {"Vzz_1e21_V_per_m2": 2.89, "asymmetry": 0.07, "isotope": "2H", "quadrupole_coupling_size_MHz": 0.2, "highest_NQR_line_MHz": 0.153}, "H9": {"Vzz_1e21_V_per_m2": 2.79, "asymmetry": 0.04, "isotope": "2H", "quadrupole_coupling_size_MHz": 0.192, "highest_NQR_line_MHz": 0.146}, "H10": {"Vzz_1e21_V_per_m2": 2.86, "asymmetry": 0.06, "isotope": "2H", "quadrupole_coupling_size_MHz": 0.198, "highest_NQR_line_MHz": 0.151}, "H11": {"Vzz_1e21_V_per_m2": 2.72, "asymmetry": 0.02, "isotope": "2H", "quadrupole_coupling_size_MHz": 0.188, "highest_NQR_line_MHz": 0.142}, "H12": {"Vzz_1e21_V_per_m2": 2.78, "asymmetry": 0.11, "isotope": "2H", "quadrupole_coupling_size_MHz": 0.192, "highest_NQR_line_MHz": 0.15}, "H13": {"Vzz_1e21_V_per_m2": 2.86, "asymmetry": 0.09, "isotope": "2H", "quadrupole_coupling_size_MHz": 0.197, "highest_NQR_line_MHz": 0.152}, "H14": {"Vzz_1e21_V_per_m2": 2.86, "asymmetry": 0.05, "isotope": "2H", "quadrupole_coupling_size_MHz": 0.198, "highest_NQR_line_MHz": 0.151}, "H15": {"Vzz_1e21_V_per_m2": 2.83, "asymmetry": 0.05, "isotope": "2H", "quadrupole_coupling_size_MHz": 0.196, "highest_NQR_line_MHz": 0.149}, "H16": {"Vzz_1e21_V_per_m2": 2.9, "asymmetry": 0.05, "isotope": "2H", "quadrupole_coupling_size_MHz": 0.201, "highest_NQR_line_MHz": 0.153}, "H17": {"Vzz_1e21_V_per_m2": 2.71, "asymmetry": 0.09, "isotope": "2H", "quadrupole_coupling_size_MHz": 0.187, "highest_NQR_line_MHz": 0.145}, "H18": {"Vzz_1e21_V_per_m2": 2.83, "asymmetry": 0.07, "isotope": "2H", "quadrupole_coupling_size_MHz": 0.195, "highest_NQR_line_MHz": 0.15}, "H19": {"Vzz_1e21_V_per_m2": 2.78, "asymmetry": 0.07, "isotope": "2H", "quadrupole_coupling_size_MHz": 0.192, "highest_NQR_line_MHz": 0.147}, "H20": {"Vzz_1e21_V_per_m2": 2.84, "asymmetry": 0.05, "isotope": "2H", "quadrupole_coupling_size_MHz": 0.196, "highest_NQR_line_MHz": 0.15}, "H21": {"Vzz_1e21_V_per_m2": 2.63, "asymmetry": 0.06, "isotope": "2H", "quadrupole_coupling_size_MHz": 0.182, "highest_NQR_line_MHz": 0.139}, "H22": {"Vzz_1e21_V_per_m2": 2.65, "asymmetry": 0.07, "isotope": "2H", "quadrupole_coupling_size_MHz": 0.183, "highest_NQR_line_MHz": 0.141}, "S1": {"Vzz_1e21_V_per_m2": 18.8, "asymmetry": 0.15, "isotope": "33S", "quadrupole_coupling_size_MHz": 31.6, "highest_NQR_line_MHz": 15.8}, "S2": {"Vzz_1e21_V_per_m2": 18.5, "asymmetry": 0.17, "isotope": "33S", "quadrupole_coupling_size_MHz": 31.0, "highest_NQR_line_MHz": 15.6}, "S3": {"Vzz_1e21_V_per_m2": 18.5, "asymmetry": 0.07, "isotope": "33S", "quadrupole_coupling_size_MHz": 31.0, "highest_NQR_line_MHz": 15.5}, "S4": {"Vzz_1e21_V_per_m2": 18.4, "asymmetry": 0.1, "isotope": "33S", "quadrupole_coupling_size_MHz": 30.9, "highest_NQR_line_MHz": 15.5}}}, "ground_state": {"method": "r²SCAN+rVV10", "program": "dft", "energy_above_hull_meV_per_atom": 365, "magnetic_order": "ferromagnetic", "kind_of_order_is_decided_in_this_method": false}, "notes_on_the_results": {"notes": ["By Löwdin's projections, Cu's d orbitals hold 9.53 electrons, and dxy + dx²−y² − (dxz + dyz)/2 − dz² is +0.20, with z along the axis of Vzz. These counts move charge from anions to cations, so they compare only between sites with like neighbours, and to about 0.03 electron. A positive imbalance makes Vzz more positive, but uneven p orbitals, which aren't counted, often outweigh it.", "Where the asymmetry is near 1, Vzz's sign and axis say little.", "The remaining notes are on the crystal's structure and ground state.", "Its volume ends 6% smaller than in the measured structure from which it began. The calculation leaves out thermal and zero-point expansion.", "The magnetic order is undecided, since the lowest states are too close to rank with confidence.", "The gap depends on the order: in r²SCAN+rVV10 and on the same k-points, another state, with opposed spins and no net moment, has a gap that is 0.08 eV wider."]}, "run_times": {"this_property": ["r²SCAN+rVV10 single point with electric field gradients (71 atoms, 72 k-points, spin-polarised): 6.0 min on 16 vCPUs (AMD EPYC).", "r²SCAN+rVV10 single point (71 atoms, 72 k-points, spin-polarised): 6.0 min on 16 vCPUs (AMD EPYC).", "Together these used 3.2 vCPU-hours."]}}